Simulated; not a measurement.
{"property": "how strain changes a point defect's energies", "host": "fcc Au", "formula": "Au", "defect": "Pt on a site of Au", "symbol": "Pt_Au", "method": "Plane-wave PAW DFT, in a supercell of 108 sites with 6×6×6 k-points, Methfessel–Paxton smearing of 0.2 eV and the defect's own symmetry, at 0 K and without vibrations, dispersion or spin–orbit coupling. It started on that site and was rattled and relaxed, and no other site was searched. PBEsol relaxed the atoms to 0.005 eV/Å without strain, and to 0.01 at each strain of the series. r²SCAN and RPBE each moved the atoms again, without strain. Each method has its own lattice and elastic constants, and its cutoff's middle is 390 eV in PBEsol, 570 eV in r²SCAN and 390 eV in RPBE. Each relaxed cell was searched for lower electronic states of that symmetry. A strained one starts from the unstrained structure and magnetic order, so another form may come lower under strain. Dipoles come from the stress less the perfect supercell's, averaged over the defect's own symmetry.", "known_error": "On about 4×4×4 k-points the main method (PBEsol, or RPBE in Fe, Co and Ni) missed 63 measured volumes of solutes and vacancies in elemental metals by just over 25% of their mean size on average, with every clear sign right, which narrowly fails a mark that was set beforehand. It was worst in iron and for both vacancies that were checked, whose contractions came out about twice the measured ones. No compound was checked. The series' departures from straight lines depend on the k-mesh, and are unsure.", "definitions": "Strain and stress are positive in tension. The conventional cell's a lies along x and its b in the plane of x and y, and tensors are listed as xx, yy, zz, yz, xz and xy. The elastic dipole is minus the formation energy's slope in the strain, with the atoms' chemical potentials fixed. The relaxation volume is that energy's slope in the pressure, where 1 Å³ is 6.24 meV/GPa. It's the crystal's change of volume at a fixed number of sites. An atom's listed neighbours are only its nearest, and may leave out bonds that are over about a tenth longer. Under biaxial strain the crystal is a film on the named plane with a free face, and under uniaxial stress a bar along the named direction with free sides, both by linear elasticity.", "notes": [], "host_crystal": {"space_group": "Fm-3m", "a_b_c_Å": {"PBEsol": [4.083, 4.083, 4.083], "r²SCAN": [4.124, 4.124, 4.124], "RPBE": [4.198, 4.198, 4.198]}, "volume_per_atom_Å3": {"PBEsol": 17.01, "r²SCAN": 17.54, "RPBE": 18.5}, "bulk_modulus_GPa": {"PBEsol": 175, "r²SCAN": 154, "RPBE": 121}, "elastic_constants_in_PBEsol_GPa": {"C11": 193, "C12": 166, "C44": 34}}, "structure_in_PBEsol": {"point_group_within_0.04_Å": "m-3m", "in_words": "One Pt has 12 Au at 2.87 Å, and lies on a site of Au, which in the perfect crystal has 12 neighbours at a mean 2.89 Å.", "nearest_atoms_Å": ["Pt 0.00 0.00 0.00", "Au 2.03 2.03 0.00", "Au 2.03 0.00 2.03", "Au 2.03 0.00 -2.03", "Au -2.03 2.03 0.00", "Au -2.03 -2.03 0.00", "Au 0.00 -2.03 -2.03", "Au -2.03 0.00 2.03", "Au 0.00 2.03 2.03", "Au 0.00 -2.03 2.03", "Au 2.03 -2.03 0.00", "Au -2.03 0.00 -2.03", "Au 0.00 2.03 -2.03"]}, "Bader_charges_and_volumes_in_PBEsol": "Pt -0.09 e and 17.0 Å³", "elastic_dipole_eV": {"PBEsol": [-2.5, -2.5, -2.5, 0.0, 0.0, 0.0], "r²SCAN": [-2.5, -2.5, -2.5, 0.0, 0.0, 0.0], "RPBE": [-2.3, -2.3, -2.3, 0.0, 0.0, 0.0]}, "relaxation_volume_Å3": {"PBEsol": -2.3, "r²SCAN": -2.6, "RPBE": -3.1}, "slopes_of_the_formation_energy": {"meV_per_%_of_biaxial_strain": {"(1 1 1)": {"PBEsol": 15, "r²SCAN": 13, "RPBE": 14}}, "meV_per_%_of_strain_under_uniaxial_stress": {"[1 0 0]": {"PBEsol": 2, "r²SCAN": 2, "RPBE": 2}}}, "agreement_of_the_methods": "Each of the defect's volumes and slopes has 3 methods. Of the 2 that aren't close to zero, they agree on every sign, and their range is a median 20% of the largest size.", "series_in_PBEsol": {"hydrostatic_pressure": {"volume_change_%": [-1.5, 0.0, 1.5], "pressure_GPa": [2.75, 0.0, -2.5], "defect": {"change_in_formation_energy_meV": [-37, 0, 37], "mean_distance_from_Pt_to_its_12_nearest_Au_Å": [2.852, 2.867, 2.881]}}, "biaxial_strain_on_(1 1 1)": {"strain_%": [-2.0, -1.0, 0.0, 1.0, 2.0], "stress_GPa": [-4.1, -1.83, 0.0, 1.45, 2.59], "volume_change_per_unit_strain": 0.62, "defect": {"change_in_formation_energy_meV": [-26, -12, 0, 20, 41], "mean_distance_from_Pt_to_its_12_nearest_Au_Å": [2.856, 2.861, 2.867, 2.872, 2.877]}}, "uniaxial_stress_along_[1 0 0]": {"strain_%": [-1.0, 0.0, 1.0], "stress_GPa": [-0.35, 0.0, 0.42], "volume_change_per_unit_strain": 0.07, "defect": {"change_in_formation_energy_meV": [1, 0, 3], "mean_distance_from_Pt_to_its_12_nearest_Au_Å": [2.866, 2.867, 2.867]}}}, "run_times": ["PBEsol relaxation, in the DFT code (108 atoms): 63 s on 32 vCPUs (AMD EPYC).", "PBEsol relaxation and search for lower states of the perfect supercell, in the DFT code (108 atoms): 96 s on 32 vCPUs (Intel Xeon).", "PBEsol relaxation and search for lower states, in the DFT code (108 atoms): 310 s on 32 vCPUs (Intel Xeon).", "PBEsol relaxations and searches for lower states under strain of the perfect supercell, in the DFT code, 3 runs (108 atoms): 174 to 736 s each on 32 vCPUs (AMD EPYC).", "PBEsol relaxations and searches for lower states under strain, in the DFT code, 3 runs (108 atoms): 351 to 1,702 s each on 32 vCPUs (AMD EPYC, Intel Xeon).", "r²SCAN relaxation and search for lower states of the perfect supercell, in the DFT code (108 atoms): 191 s on 32 vCPUs (Intel Xeon).", "r²SCAN relaxation and search for lower states, in the DFT code (108 atoms): 327 s on 32 vCPUs (AMD EPYC).", "RPBE relaxation and search for lower states of the perfect supercell, in the DFT code (108 atoms): 80 s on 32 vCPUs (AMD EPYC).", "RPBE relaxation and search for lower states, in the DFT code (108 atoms): 96 s on 32 vCPUs (AMD EPYC)."]}